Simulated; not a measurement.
{"formula": "Nb2Ni3Cu", "space_group": "P6_3/mmc", "property": "electric field gradients and quadrupole couplings", "method": {"name": "r²SCAN", "program": "our DFT code", "known_error": "In our tests on 74 crystals, none a known magnet or with a U, 83 quadrupole couplings lay typically 10% from the measured ones, but small ones can be far off, and in four salts with nearly degenerate d orbitals Fe's Mössbauer splittings were mostly 1.6 to 3 times too large."}, "notes": ["The gradients are for atoms at rest. Vzz is the tensor's principal value of largest size. A coupling is the size of eQVzz/h, for the isotope's tabulated quadrupole moment Q (Stone, IAEA, INDC(NDS)-0833, 2021).", "The gradient at Ni is less sure than the known error says. In our repeats of gradients over 0.3 × 10²¹ V/m² that passed our other checks, our DFT code's and VASP's sizes differed by over a quarter at 17 of 48 sites of Ni and 12 of 44 of Ir, against 4% of all others.", "The gradients are those of the magnetic state, whose order, uneven filling of the orbitals or slight distortion can give a site a gradient or an asymmetry that the structure's symmetry forbids. Where it makes a site's atoms differ, the largest is given. An NQR line leaves out the hyperfine field of that order, which would split it.", "The remaining notes are on the crystal's structure and ground state.", "r²SCAN can give a metal moments that are too large, or that the real one lacks, and can choose the wrong order."], "caution": "Some of these results are doubtful; see the notes after them.", "values": {"sites": {"Nb": {"Vzz_1e21_V_per_m2": -0.58, "asymmetry": 0.0, "isotope": "93Nb", "quadrupole_coupling_size_MHz": 4.48, "highest_NQR_line_MHz": 0.746}, "Ni": {"Vzz_1e21_V_per_m2": 0.91, "asymmetry": 0.27, "isotope": "61Ni", "quadrupole_coupling_size_MHz": 3.58, "highest_NQR_line_MHz": 1.81}, "Cu": {"Vzz_1e21_V_per_m2": -2.87, "asymmetry": 0.0, "Vzz_axis": "along c", "isotope": "63Cu", "quadrupole_coupling_size_MHz": 15.3, "highest_NQR_line_MHz": 7.65}}}, "structure": {"cell": {"a": 4.812, "c": 7.763}, "sites": [["Nb", "4f", "1/3", "2/3", 0.0604], ["Ni", "6h", 0.8311, 0.6622, 0.25], ["Cu", "2a", 0, 0, 0]], "relaxed_in": "r²SCAN", "starting_structure": "a calculated one from the Alexandria database"}, "ground_state": {"method": "r²SCAN", "program": "our DFT code", "energy_above_hull_meV_per_atom": 69, "magnetic_order": "ferromagnetic"}, "notes_on_the_results": {"notes": ["By Löwdin's projections, Cu's d orbitals hold 9.66 electrons, and dxy + dx²−y² − (dxz + dyz)/2 − dz² is −0.02, with z along the axis of Vzz. These counts move charge from anions to cations, so they compare only between sites with like neighbours, and to about 0.03 electron. A positive imbalance makes Vzz more positive, but uneven p orbitals, which aren't counted, often outweigh it.", "At Nb and Ni, a coarser mesh of k-points may change the gradient by up to a quarter, or by 0.04 × 10²¹ V/m² where it is small."]}, "run_times": {"this_property": ["Our DFT code, r²SCAN single point with electric field gradients, 2 runs (12 atoms, spin-polarised): 26 s (700 k-points) and 60 s (1,352 k-points) on 16 vCPUs (Intel Xeon).", "Our DFT code, r²SCAN single point (12 atoms, 700 k-points, spin-polarised): 34 s on 16 vCPUs (Intel Xeon).", "Together these used 32 vCPU-minutes."]}}